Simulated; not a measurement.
{"subject": "A step of wet etching: the Si–O bond of Si(OH)₃–OH, attacked in water by HF with acetic acid, with 3 further water molecules", "context": "The molecule can be a dissolved product of etching. The etchant is met in HF diluted with acetic acid. Clusters and etchants are crossed systematically, so this needn't be a workable etch, and one step's rate isn't a film's etch rate.", "cluster_smiles": "O[Si:1](O)(O)[OH:2]", "etchant_smiles": "[FH:3].CC(O)=O", "numbered_atoms": "1 is the centre, 2 leaves it, and 3 or an atom like it attacks. Protons on N, O, S and halogens are free to move, so the names are of the starting forms.", "total_charge": 0, "method": {"search": "A learned potential (OrbMol-v2), with a correction for the solvent that we fitted to DFT, searched at random for the complexes, intermediates and saddles, with protons passing directly or by way of the other molecules. It kept only paths on which the named etchant breaks the named bond, though a water may bind the centre too, and which leave the cluster's other bonds whole. So an attack by another of the molecules, on another bond or on a capping group may be faster. Most of that search ran on a quicker network that we taught to copy the potential, which then refined the lowest. All structures are closed shells, so no path by way of radicals, or of the solid's own electrons and holes, was searched.", "structures_and_vibrations": "B3LYP-D4 in PySCF, in a C-PCM continuum of water with SMD's radii (but at least 2 Å for metals), then converged the lowest candidates, followed each saddle downhill to both its ends by relaxations in short steps, and gave the vibrations, by differences of its forces. Its basis is def2-SVP on H to F, and def2-TZVP on heavier atoms without the main groups' f functions, with diffuse functions on N, chalcogens and halogens. Every structure, vibration and energy here is from DFT or beyond. ", "energies": "Final energies are single points by PySCF, in the def2-TZVPD basis with density fitting, in SMD's continuum of water at 25 °C, with SMD18's radii for Br and I and at least 2 Å for each metal. Elements past Kr have def2's scalar-relativistic core potentials, and there is no other relativity, no spin–orbit coupling and no counterpoise correction. The second continuum is C-PCM, with 1.2 times the van der Waals radii (1.32 Å for H, and at least 2.4 Å for metals) and no surface tensions. The values in a vacuum are on the same structures. There most ions with two or more negative charges don't bind their last electrons, which only the basis holds in. CCSD(T) is a composite estimate of its basis limit in a vacuum, with ωB97M-V's solvation energy added: Hartree–Fock in quadruple zeta, MP2's correlation extrapolated from triple and quadruple zeta (both by PySCF), and Psi4's DLPNO-CCSD(T) less its local MP2 in triple zeta, with its normal cut-offs, but for a tight one on pairs and looser ones on triples. The bases are jun-cc-pV(n+d)Z for H, B to F and Al to Cl, cc-pwCVnZ for the d block, and aug-cc-pwCVnZ less its highest diffuse shell for the heavier p block, with core potentials from Cu on. The d block's outer cores and the heavier p block's d shells are correlated, and other cores are frozen. On 14 small reactions of ours, the local approximation was 0.014 eV (0.6% of their mean size) from canonical CCSD(T) on average, and at most 0.04 eV (3%), and bound every complex a little too weakly.", "charges_and_bond_orders": "Charges, Wiberg's bond orders (both in intrinsic atomic orbitals) and frontier levels are ωB97M-V's in SMD. Atoms are numbered by their lines in that point's own structure, and angles are in degrees.", "free_energies": "A free energy adds to each method's energy the zero-point and thermal terms of a rigid rotor and harmonic oscillator, with Grimme's free-rotor entropy for soft modes, at 1 mol/L. Each state is the lowest arrangement that was found for it, with no symmetry number or entropy of conformers, so values are for one bond. Changes of conformer and of hydrogen bonds, the moves of protons away from an intermediate's centre or within the reactants' and products' complexes, and a metal's uptake of water are all taken to be fast.", "barriers_and_rates": "The barrier is the largest rise in free energy along the path, from the separate reactants, their complex, or any intermediate that is reached before that rise's top. B3LYP-D4, with estimated thermal terms, judges which minima off the path are so reached. But where such a minimum seemed deep enough to raise the barrier, and its way in lay within about 30 kJ/mol of that top, ωB97M-V at 25 °C settles it for all methods. Every method's barrier is along the path that is lowest by ωB97M-V, which needn't be its own lowest. Rates are Eyring's, with no tunnelling or recrossing. The continuum is that of pure water at 25 °C at every temperature, which is a rough stand-in for a hot or concentrated bath, and its own entropy is counted in the energy. Bringing molecules together costs a gas's entropy here, so a barrier from the separate reactants probably grows too fast with temperature, by roughly 15 kJ/mol in 100 K, and these rates give no reliable activation energy."}, "known_errors": "These calculations missed their check against measurements, in every method. On 31 measured rates of molecules in water, ωB97M-V's barriers are 13 kJ/mol (17%) off on average, which is over a hundredfold in rate. It orders 49 of 53 clearly different pairs of molecules' rates rightly, but its differences are about as far off as the measured ones are large. Against 19 etch rates of Si, Ge and their compounds, each taken as one site's barrier, it's 27 kJ/mol (30%) off, and orders only 16 of 21 clear pairs rightly, so it doesn't predict selectivities. Its 22 activation energies are 30 kJ/mol (51%) too low on average. No molecule tested an oxidation, fluoride's attack on Si, or any bond of Si or Ge but Si–O, and nothing tested HfO₂, ZrO₂, a low-k film or any III–V compound but AlN. For Si–O bonds, ωB97M-V's barriers are 13 kJ/mol (19%) too high on average for four methylsiloxanes with H₃O⁺ and OH⁻, but 30 (30%) too low against six etch rates of silica. In our own tests, three new searches in place of the one, with an earlier and less thorough way of following them up, moved 102 barriers by 4 kJ/mol (6%) on average, 13 of them by over 10, and by at most 26. Converging and vibrating the structures again in a triple-zeta basis on every atom moved 21 smaller cases' barriers by 1.2 kJ/mol (1.4%) on average, and by at most 4. The forces leave out the grid's response. Adding it, on a finer grid, moved 34 structures' free energies by 0.3 kJ/mol on average (0.4% of a typical barrier), and by at most 3.", "separate_reactants": {"about": "The zero of every level is the cluster alone at 1 mol/L, and the etchant together with its waters at 1 mol/L, each in the continuum. That leaves out the coming together of C₂H₄O₂ and HF from a dilute bath, whose free energy is +5 kJ/mol by ωB97M-V at 1 mol/L, from three waters round each.", "cluster": {"centre": "Si2", "centre's_charge": 1.97, "centre's_neighbours": [{"atoms": "Si2–O5", "group": "OH, which leaves", "length_ang": 1.635, "bond_order": 0.75, "charge": -0.92, "hydrogen_bonds_accepted": 0}, {"atoms": "Si2–O1", "group": "OH", "length_ang": 1.635, "bond_order": 0.75, "charge": -0.92, "hydrogen_bonds_accepted": 0, "angle_from_the_leaving_atom": 114}, {"atoms": "Si2–O3", "group": "OH", "length_ang": 1.635, "bond_order": 0.75, "charge": -0.92, "hydrogen_bonds_accepted": 0, "angle_from_the_leaving_atom": 101}, {"atoms": "Si2–O4", "group": "OH", "length_ang": 1.635, "bond_order": 0.75, "charge": -0.92, "hydrogen_bonds_accepted": 0, "angle_from_the_leaving_atom": 114}], "highest_filled_eV": -11.397, "lowest_empty_eV": 0.559}, "etchant_with_its_waters": {"molecules": "C₂H₄O₂ + HF + 3 H₂O", "highest_filled_eV": -10.749}}, "mechanism": "associative: the centre takes a new group, and the bond breaks afterwards", "lowest_path_found": [{"point": "the reactants' complex", "molecules": "SiH₄O₄ + C₂H₄O₂ + F⁻ + H₃O⁺ + 2 H₂O", "free_energy_at_25_C_kJ_per_mol": {"ωB97M-V": 20.9, "PBE0-D3(BJ)": 14.6, "r²SCAN-D4": 10.4, "LC-ωPBE-D3(BJ)": 21.4}, "energy_without_thermal_terms_by_ωB97M-V_kJ_per_mol": -47.5, "centre": "Si2", "centre's_charge": 1.95, "centre's_neighbours": [{"atoms": "Si2–O5", "group": "OH, which leaves", "length_ang": 1.631, "bond_order": 0.77, "charge": -0.95, "hydrogen_bonds_accepted": 0}, {"atoms": "Si2–O1", "group": "OH", "length_ang": 1.633, "bond_order": 0.76, "charge": -0.93, "hydrogen_bonds_accepted": 0, "angle_from_the_leaving_atom": 113}, {"atoms": "Si2–O3", "group": "OH", "length_ang": 1.637, "bond_order": 0.74, "charge": -0.92, "hydrogen_bonds_accepted": 0, "angle_from_the_leaving_atom": 109}, {"atoms": "Si2–O4", "group": "OH", "length_ang": 1.642, "bond_order": 0.72, "charge": -0.91, "hydrogen_bonds_accepted": 1, "angle_from_the_leaving_atom": 111}]}, {"point": "saddle 1", "what": "Between the two ends of its descents, Si2–F6 forms.", "unstable_mode_per_cm": "184i", "that_mode_mostly_changes": ["Si2–F6"], "free_energy_at_25_C_kJ_per_mol": {"ωB97M-V": 48.8, "PBE0-D3(BJ)": 47.4, "r²SCAN-D4": 39.1, "LC-ωPBE-D3(BJ)": 51.2, "ωB97M-V in C-PCM": 54.8}, "energy_without_thermal_terms_by_ωB97M-V_kJ_per_mol": -16.9, "centre": "Si2", "centre's_charge": 1.92, "centre's_neighbours": [{"atoms": "Si2–O5", "group": "OH, which leaves", "length_ang": 1.651, "bond_order": 0.73, "charge": -0.92, "hydrogen_bonds_accepted": 0}, {"atoms": "Si2–O1", "group": "OH", "length_ang": 1.683, "bond_order": 0.65, "charge": -0.9, "hydrogen_bonds_accepted": 1, "angle_from_the_leaving_atom": 100}, {"atoms": "Si2–O3", "group": "OH", "length_ang": 1.649, "bond_order": 0.74, "charge": -0.92, "hydrogen_bonds_accepted": 0, "angle_from_the_leaving_atom": 118}, {"atoms": "Si2–O4", "group": "OH", "length_ang": 1.655, "bond_order": 0.69, "charge": -0.87, "hydrogen_bonds_accepted": 1, "angle_from_the_leaving_atom": 117}, {"atoms": "Si2–F6", "group": "F", "length_ang": 2.224, "bond_order": 0.21, "charge": -0.67, "hydrogen_bonds_accepted": 1, "angle_from_the_leaving_atom": 81}]}, {"point": "intermediate 1", "what": "an adduct", "molecules": "SiH₄O₄F⁻ + C₂H₄O₂ + H₃O⁺ + 2 H₂O", "free_energy_at_25_C_kJ_per_mol": {"ωB97M-V": 33.1, "PBE0-D3(BJ)": 30.9, "r²SCAN-D4": 22.5, "LC-ωPBE-D3(BJ)": 34.4, "ωB97M-V in C-PCM": 36.3}, "energy_without_thermal_terms_by_ωB97M-V_kJ_per_mol": -39.5, "centre": "Si2", "centre's_charge": 1.92, "centre's_neighbours": [{"atoms": "Si2–O5", "group": "OH, which leaves", "length_ang": 1.774, "bond_order": 0.54, "charge": -0.88, "hydrogen_bonds_accepted": 1}, {"atoms": "Si2–O1", "group": "OH", "length_ang": 1.695, "bond_order": 0.65, "charge": -0.89, "hydrogen_bonds_accepted": 1, "angle_from_the_leaving_atom": 94}, {"atoms": "Si2–O3", "group": "OH", "length_ang": 1.694, "bond_order": 0.64, "charge": -0.86, "hydrogen_bonds_accepted": 1, "angle_from_the_leaving_atom": 90}, {"atoms": "Si2–O4", "group": "OH", "length_ang": 1.677, "bond_order": 0.71, "charge": -0.92, "hydrogen_bonds_accepted": 0, "angle_from_the_leaving_atom": 90}, {"atoms": "Si2–F6", "group": "F", "length_ang": 1.718, "bond_order": 0.49, "charge": -0.66, "hydrogen_bonds_accepted": 0, "angle_from_the_leaving_atom": 178}], "imaginary_modes_counted_as_real_per_cm": ["42i"]}, {"point": "saddle 2", "what": "Between the two ends of its descents, H26 moves from O12 to O3.", "unstable_mode_per_cm": "450i", "that_mode_mostly_changes": ["O3–H26", "O12–H26"], "free_energy_at_25_C_kJ_per_mol": {"ωB97M-V": 26.8, "PBE0-D3(BJ)": 26.4, "r²SCAN-D4": 17.7, "LC-ωPBE-D3(BJ)": 28.8, "ωB97M-V in C-PCM": 29.1}, "energy_without_thermal_terms_by_ωB97M-V_kJ_per_mol": -39.3, "note": "By ωB97M-V, with the thermal terms, it lies under a neighbouring minimum, and so is no barrier from that side.", "centre": "Si2", "centre's_charge": 1.91, "centre's_neighbours": [{"atoms": "Si2–O5", "group": "OH, which leaves", "length_ang": 1.663, "bond_order": 0.71, "charge": -0.9, "hydrogen_bonds_accepted": 1}, {"atoms": "Si2–O1", "group": "OH", "length_ang": 1.668, "bond_order": 0.72, "charge": -0.92, "hydrogen_bonds_accepted": 0, "angle_from_the_leaving_atom": 122}, {"atoms": "Si2–O3", "group": "OH", "length_ang": 1.79, "bond_order": 0.49, "charge": -0.8, "hydrogen_bonds_accepted": 1, "angle_from_the_leaving_atom": 89}, {"atoms": "Si2–O4", "group": "OH", "length_ang": 1.683, "bond_order": 0.67, "charge": -0.89, "hydrogen_bonds_accepted": 1, "angle_from_the_leaving_atom": 119}, {"atoms": "Si2–F6", "group": "F", "length_ang": 1.776, "bond_order": 0.44, "charge": -0.61, "hydrogen_bonds_accepted": 1, "angle_from_the_leaving_atom": 91}], "other_changing_bonds": [{"atoms": "O3–H26", "length_ang": 1.242, "bond_order": 0.39}, {"atoms": "O12–H26", "length_ang": 1.176, "bond_order": 0.45}]}, {"point": "intermediate 2", "what": "an adduct", "molecules": "SiH₅O₄F + C₂H₄O₂ + 3 H₂O", "free_energy_at_25_C_kJ_per_mol": {"ωB97M-V": 15.3, "PBE0-D3(BJ)": 17.0, "r²SCAN-D4": 11.8, "LC-ωPBE-D3(BJ)": 18.5, "ωB97M-V in C-PCM": 14.0}, "energy_without_thermal_terms_by_ωB97M-V_kJ_per_mol": -58.9, "note": "It's the same molecule as intermediate 3, but for its conformer and any protons away from the centre, with a like group named as the one that leaves. So no saddle need be crossed between them.", "centre": "Si2", "centre's_charge": 1.94, "centre's_neighbours": [{"atoms": "Si2–O5", "group": "OH, which leaves", "length_ang": 1.67, "bond_order": 0.7, "charge": -0.88, "hydrogen_bonds_accepted": 1}, {"atoms": "Si2–O1", "group": "OH", "length_ang": 1.681, "bond_order": 0.67, "charge": -0.87, "hydrogen_bonds_accepted": 1, "angle_from_the_leaving_atom": 122}, {"atoms": "Si2–O3", "group": "OH₂", "length_ang": 1.832, "bond_order": 0.44, "charge": -0.73, "hydrogen_bonds_accepted": 0, "angle_from_the_leaving_atom": 87}, {"atoms": "Si2–O4", "group": "OH", "length_ang": 1.673, "bond_order": 0.69, "charge": -0.89, "hydrogen_bonds_accepted": 1, "angle_from_the_leaving_atom": 119}, {"atoms": "Si2–F6", "group": "F", "length_ang": 1.708, "bond_order": 0.51, "charge": -0.64, "hydrogen_bonds_accepted": 0, "angle_from_the_leaving_atom": 92}]}, {"point": "intermediate 3", "what": "an adduct", "molecules": "SiH₅O₄F + C₂H₄O₂ + 3 H₂O", "free_energy_at_25_C_kJ_per_mol": {"ωB97M-V": 15.2, "PBE0-D3(BJ)": 16.7, "r²SCAN-D4": 11.6, "LC-ωPBE-D3(BJ)": 18.2, "ωB97M-V in C-PCM": 13.9}, "energy_without_thermal_terms_by_ωB97M-V_kJ_per_mol": -58.7, "note": "It's the same molecule as intermediate 2, but for its conformer and any protons away from the centre, with a like group named as the one that leaves. So no saddle need be crossed between them.", "centre": "Si2", "centre's_charge": 1.94, "centre's_neighbours": [{"atoms": "Si2–O5", "group": "OH₂, which leaves", "length_ang": 1.833, "bond_order": 0.44, "charge": -0.73, "hydrogen_bonds_accepted": 0}, {"atoms": "Si2–O1", "group": "OH", "length_ang": 1.681, "bond_order": 0.67, "charge": -0.87, "hydrogen_bonds_accepted": 1, "angle_from_the_leaving_atom": 86}, {"atoms": "Si2–O3", "group": "OH", "length_ang": 1.673, "bond_order": 0.69, "charge": -0.88, "hydrogen_bonds_accepted": 1, "angle_from_the_leaving_atom": 90}, {"atoms": "Si2–O4", "group": "OH", "length_ang": 1.671, "bond_order": 0.7, "charge": -0.88, "hydrogen_bonds_accepted": 1, "angle_from_the_leaving_atom": 87}, {"atoms": "Si2–F6", "group": "F", "length_ang": 1.707, "bond_order": 0.51, "charge": -0.64, "hydrogen_bonds_accepted": 0, "angle_from_the_leaving_atom": 177}]}, {"point": "saddle 3", "what": "Between the two ends of its descents, Si2–O5 breaks.", "unstable_mode_per_cm": "142i", "that_mode_mostly_changes": ["Si2–O5"], "free_energy_at_25_C_kJ_per_mol": {"ωB97M-V": 19.1, "PBE0-D3(BJ)": 26.8, "r²SCAN-D4": 20.9, "LC-ωPBE-D3(BJ)": 25.9, "ωB97M-V in C-PCM": 21.3}, "energy_without_thermal_terms_by_ωB97M-V_kJ_per_mol": -43.0, "centre": "Si2", "centre's_charge": 1.95, "centre's_neighbours": [{"atoms": "Si2–O5", "group": "OH₂, which leaves", "length_ang": 2.221, "bond_order": 0.24, "charge": -0.76, "hydrogen_bonds_accepted": 0}, {"atoms": "Si2–O1", "group": "OH", "length_ang": 1.647, "bond_order": 0.74, "charge": -0.91, "hydrogen_bonds_accepted": 0, "angle_from_the_leaving_atom": 83}, {"atoms": "Si2–O3", "group": "OH", "length_ang": 1.645, "bond_order": 0.74, "charge": -0.91, "hydrogen_bonds_accepted": 0, "angle_from_the_leaving_atom": 85}, {"atoms": "Si2–O4", "group": "OH", "length_ang": 1.646, "bond_order": 0.71, "charge": -0.89, "hydrogen_bonds_accepted": 1, "angle_from_the_leaving_atom": 86}, {"atoms": "Si2–F6", "group": "F", "length_ang": 1.648, "bond_order": 0.55, "charge": -0.63, "hydrogen_bonds_accepted": 0, "angle_from_the_leaving_atom": 177}]}, {"point": "the products' complex", "molecules": "SiH₃O₃F + C₂H₄O₂ + 4 H₂O", "free_energy_at_25_C_kJ_per_mol": {"ωB97M-V": -6.1, "PBE0-D3(BJ)": -8.0, "r²SCAN-D4": -9.5, "LC-ωPBE-D3(BJ)": -0.8, "ωB97M-V in C-PCM": -3.0}, "energy_without_thermal_terms_by_ωB97M-V_kJ_per_mol": -70.2, "centre": "Si2", "centre's_charge": 2.0, "centre's_neighbours": [{"atoms": "Si2–O5", "group": "OH₂, which leaves", "length_ang": 3.577, "bond_order": 0, "charge": -0.79, "hydrogen_bonds_accepted": 1}, {"atoms": "Si2–O1", "group": "OH", "length_ang": 1.622, "bond_order": 0.78, "charge": -0.94, "hydrogen_bonds_accepted": 0}, {"atoms": "Si2–O3", "group": "OH", "length_ang": 1.616, "bond_order": 0.8, "charge": -0.95, "hydrogen_bonds_accepted": 0}, {"atoms": "Si2–O4", "group": "OH", "length_ang": 1.634, "bond_order": 0.74, "charge": -0.91, "hydrogen_bonds_accepted": 1}, {"atoms": "Si2–F6", "group": "F", "length_ang": 1.609, "bond_order": 0.62, "charge": -0.59, "hydrogen_bonds_accepted": 0}]}], "barrier": {"at_25_C_kJ_per_mol": {"ωB97M-V": 48.8, "PBE0-D3(BJ)": 47.4, "r²SCAN-D4": 39.1, "LC-ωPBE-D3(BJ)": 51.2, "ωB97M-V in C-PCM": 54.8}, "range_over_the_methods_kJ_per_mol": 15.7, "that_range_as_percent_of_ωB97M-V's_barrier": 32, "by_ωB97M-V_it_runs": "from the separate reactants to saddle 1", "its_parts_by_ωB97M-V_kJ_per_mol": {"energy_in_a_vacuum": -28.7, "the_continuum": 11.8, "zero_point_energy": 11.7, "thermal_enthalpy": -3.1, "minus_T_times_entropy": 57.2}, "the_same_rise_by_the_structures'_B3LYP-D4_kJ_per_mol": 44.3}, "rates": [{"celsius": 25, "barrier_by_ωB97M-V_kJ_per_mol": 48.8, "log10_of_the_rate_per_second_with_1_mol_per_L_of_etchant_with_its_parts_together": {"ωB97M-V": 4.2, "PBE0-D3(BJ)": 4.5, "r²SCAN-D4": 5.9, "LC-ωPBE-D3(BJ)": 3.8, "ωB97M-V in C-PCM": 3.2}}, {"celsius": 80, "barrier_by_ωB97M-V_kJ_per_mol": 59.8, "log10_of_the_rate_per_second_with_1_mol_per_L_of_etchant_with_its_parts_together": {"ωB97M-V": 4.0, "PBE0-D3(BJ)": 4.2, "r²SCAN-D4": 5.5, "LC-ωPBE-D3(BJ)": 3.7, "ωB97M-V in C-PCM": 3.1}}], "net_reaction": {"about": "That bond's reaction with the neutral reagent, between separate molecules in the continuum with no explicit water, each at 1 mol/L but for water, which is pure. Against eight measured equilibria, ωB97M-V's net reactions are 28 kJ/mol (109%) too favourable for the four in which HF replaces a borate's OH, and 6 (47%) off on average for the rest. Against the NBS tables (Wagman et al., J. Phys. Chem. Ref. Data 11, Suppl. 2, 1982), ωB97M-V in SMD hydrates a lone HF 14 kJ/mol (43%) too weakly, and a water 4 kJ/mol (16%) too strongly, which by itself makes the side with HF too high.", "smiles": "F + O[Si](O)(O)O >> O + O[Si](O)(O)F", "free_energy_at_25_C_kJ_per_mol": {"ωB97M-V": -34.2, "PBE0-D3(BJ)": -32.8, "r²SCAN-D4": -36.2, "LC-ωPBE-D3(BJ)": -33.0, "CCSD(T)": -35.1, "ωB97M-V in C-PCM": -31.8}, "energy_without_thermal_terms_by_ωB97M-V_kJ_per_mol": -40.0}, "other_saddles_or_held_points": {"about": "These are the structures' own B3LYP-D4 energies, with no thermal terms, above the reactants' complex. None is on the paths above.", "list": [{"between": ["intermediate 3", "intermediate 2"], "is_a_saddle": true, "energy_kJ_per_mol": 41.2, "changing_bonds_ang": ["O–H 1.03", "O–H 1.19", "O–H 1.23", "O–H 1.51"]}, {"between": ["the reactants' complex", "intermediate 2"], "is_a_saddle": true, "energy_kJ_per_mol": 55.7, "changing_bonds_ang": ["Si–F 2.22", "O–H 1.45", "O–H 1.05"]}, {"between": ["the reactants' complex", "intermediate 3"], "is_a_saddle": true, "energy_kJ_per_mol": 56.0, "changing_bonds_ang": ["Si–F 2.24", "O–H 1.38", "O–H 1.08"]}]}, "starts_in_the_search": 8520, "series": ["Si–OH, with OH or OSiH₃ on the centre, in which what changes is the number of OSiH₃ groups on the centre", "Si–OH, with OH or F on the centre, in which what changes is the number of F groups on the centre", "Si(OH)₃ bound to a precursor's leftover group, in which what changes is the group that leaves", "Si–OH, with OH or CH₃ on the centre, in which what changes is the number of CH₃ groups on the centre", "Si(OH)₃–OH with each etchant"], "structures_ang": {"the separate cluster": ["O -0.570 -1.533 0.011", "Si 0.000 -0.001 0.001", "O -1.111 1.107 -0.460", "O 1.263 -0.134 -1.029", "O 0.416 0.558 1.480", "H -1.345 -1.737 0.555", "H -1.536 1.007 -1.324", "H 1.793 0.654 -1.218", "H 1.091 0.079 1.984"], "the reactants' complex": ["O -1.593 -1.497 0.705", "Si -1.717 -0.118 1.571", "O -2.934 -0.305 2.649", "O -0.331 0.077 2.430", "O -2.030 1.190 0.648", "F -0.297 1.536 -1.261", "C 0.522 -2.587 -3.472", "C 0.311 -1.554 -2.405", "O 0.380 -1.814 -1.198", "O 0.028 -0.358 -2.863", "O 0.670 2.650 2.491", "O 1.653 1.812 0.172", "O 1.917 -0.635 0.861", "H -0.902 -1.558 0.009", "H -0.110 0.350 -2.138", "H -0.019 1.001 2.577", "H -1.416 1.360 -0.116", "H -3.832 -0.448 2.315", "H 0.931 -3.508 -3.041", "H 1.186 -2.196 -4.256", "H -0.452 -2.804 -3.942", "H 1.311 2.911 3.172", "H 0.021 3.372 2.455", "H 1.482 -1.099 0.115", "H 0.826 1.742 -0.471", "H 1.321 2.233 1.021", "H 1.215 -0.584 1.547", "H 1.860 0.832 0.427"], "saddle 1": ["O -0.938 1.965 -2.347", "Si -0.965 0.314 -2.024", "O -2.230 -0.128 -2.985", "O -1.223 0.443 -0.394", "O 0.561 -0.098 -2.502", "F -1.037 -1.864 -1.579", "C 1.164 -3.030 2.325", "C 0.358 -2.356 1.256", "O -0.111 -1.216 1.390", "O 0.177 -3.059 0.170", "O 0.821 0.998 2.708", "O 0.601 3.658 -0.869", "O -0.535 2.431 1.067", "H -1.020 2.220 -3.277", "H -2.401 -1.082 -2.955", "H -0.913 -0.305 0.177", "H 0.080 1.954 1.739", "H -0.361 -2.534 -0.560", "H 2.123 -3.370 1.907", "H 1.334 -2.351 3.169", "H 0.620 -3.924 2.670", "H 0.739 -1.048 -2.420", "H 0.572 0.114 2.343", "H 1.785 1.053 2.615", "H 1.545 3.471 -0.993", "H 0.126 3.078 -1.519", "H 0.025 2.990 0.412", "H -0.897 1.674 0.476"], "intermediate 1": ["O -0.370 -1.000 2.391", "Si -1.081 0.499 2.046", "O -1.377 0.805 0.407", "O -1.528 1.536 3.287", "O 0.479 1.335 1.925", "F -2.614 -0.275 2.110", "C 2.984 0.878 -2.053", "C 1.910 1.072 -1.025", "O 2.333 1.096 0.214", "O 0.714 1.204 -1.319", "O -0.493 -0.674 -2.954", "O -1.204 -2.926 0.622", "O -2.120 -1.158 -1.012", "H 0.597 -0.961 2.430", "H -0.605 1.123 -0.118", "H -2.403 1.343 3.653", "H 1.557 1.200 0.899", "H -0.916 -0.302 -3.744", "H 3.560 -0.031 -1.818", "H 2.551 0.805 -3.057", "H 3.681 1.729 -2.008", "H 0.830 1.665 2.763", "H -0.007 0.075 -2.536", "H -1.912 -0.326 -0.423", "H -0.853 -2.305 1.312", "H -0.433 -3.420 0.301", "H -1.518 -1.041 -1.832", "H -1.763 -1.945 -0.460"], "saddle 2": ["O -2.596 1.903 0.178", "Si -1.097 1.182 0.300", "O -0.363 2.648 -0.420", "O -0.203 1.390 1.710", "O -0.439 0.281 -0.933", "F -1.851 -0.261 1.007", "C -0.758 -4.732 -0.293", "C -0.931 -3.247 -0.197", "O -0.613 -2.458 -1.084", "O -1.468 -2.845 0.946", "O 2.451 2.070 1.780", "O 2.031 2.797 -0.719", "O 2.024 0.543 -2.081", "H -3.322 1.373 0.537", "H -0.706 3.484 -0.070", "H -0.386 0.726 2.391", "H 1.100 0.406 -1.750", "H -1.580 -1.855 0.959", "H -0.123 -5.079 0.537", "H -1.738 -5.221 -0.184", "H -0.305 -5.005 -1.253", "H -0.586 -0.693 -0.912", "H 2.593 2.796 2.407", "H 1.491 1.841 1.854", "H 2.363 2.572 0.203", "H 0.863 2.758 -0.582", "H 2.206 1.988 -1.289", "H 1.943 0.635 -3.043"], "intermediate 2": ["O -2.182 -0.541 -0.034", "Si -0.801 -1.491 0.086", "O 0.088 -0.081 -0.674", "O 0.157 -1.344 1.450", "O -0.264 -2.418 -1.196", "F -1.692 -2.791 0.745", "C -1.783 4.194 0.880", "C -1.526 2.767 0.505", "O -0.398 2.319 0.286", "O -2.612 2.024 0.434", "O 2.906 -1.013 1.509", "O 2.609 -0.233 -1.101", "O 2.181 -2.560 -2.489", "H -2.983 -0.977 0.296", "H -0.097 0.829 -0.291", "H -0.062 -1.974 2.153", "H 1.277 -2.529 -2.098", "H -2.405 1.061 0.221", "H -2.536 4.625 0.202", "H -2.201 4.225 1.899", "H -0.856 4.777 0.840", "H -0.565 -3.338 -1.158", "H 3.132 -0.293 2.118", "H 1.924 -1.096 1.560", "H 2.897 -0.506 -0.195", "H 1.099 -0.142 -0.856", "H 2.643 -1.054 -1.648", "H 2.050 -2.441 -3.442"], "intermediate 3": ["O -0.868 -2.029 0.558", "Si -1.236 -0.468 1.062", "O -1.788 0.629 -0.074", "O -0.878 0.059 2.606", "O 0.490 -0.047 0.612", "F -2.817 -0.931 1.509", "C 1.833 -2.519 -3.429", "C 1.202 -2.028 -2.164", "O 0.408 -2.904 -1.582", "O 1.396 -0.899 -1.704", "O 0.432 2.357 3.459", "O -0.772 3.117 -0.715", "O 1.334 2.359 0.873", "H -1.606 -2.651 0.655", "H -2.754 0.676 -0.138", "H -1.617 -0.036 3.225", "H 0.820 -0.375 -0.279", "H 0.837 0.914 0.735", "H 2.547 -1.783 -3.815", "H 2.335 -3.481 -3.244", "H 1.042 -2.700 -4.175", "H -0.033 -2.532 -0.755", "H -0.246 3.012 3.681", "H -0.068 1.546 3.206", "H -0.556 3.142 -1.659", "H -1.157 2.222 -0.561", "H 0.656 2.801 0.306", "H 1.065 2.549 1.805"], "saddle 3": ["O -0.600 -2.445 -0.800", "Si 0.883 -1.755 -0.611", "O 2.126 -2.618 0.033", "O 0.984 -0.112 -0.626", "O 0.209 -1.553 1.495", "F 1.332 -1.965 -2.183", "C -2.268 2.294 -3.262", "C -1.584 1.529 -2.167", "O -0.301 1.312 -2.395", "O -2.160 1.133 -1.155", "O 1.416 1.465 1.473", "O -1.767 0.243 1.433", "O 2.105 -0.558 3.240", "H -1.142 -2.550 -0.006", "H 2.122 -2.787 0.985", "H 0.139 0.765 -1.667", "H 0.878 -1.244 2.150", "H -1.833 0.539 0.496", "H -1.718 3.225 -3.464", "H -2.246 1.693 -4.186", "H -3.306 2.516 -2.988", "H -0.539 -0.894 1.541", "H 1.749 0.869 2.181", "H 2.157 2.055 1.265", "H 1.110 0.429 0.203", "H -2.639 -0.128 1.640", "H 1.895 -0.519 4.187", "H 2.996 -0.941 3.189"], "the products' complex": ["O 0.081 -2.002 -2.011", "Si 1.447 -1.880 -1.145", "O 1.430 -2.575 0.314", "O 1.852 -0.299 -1.082", "O -0.184 -1.348 1.994", "F 2.557 -2.702 -1.971", "C -2.237 2.360 -1.000", "C -1.241 1.267 -1.226", "O 0.009 1.624 -0.991", "O -1.547 0.129 -1.587", "O 3.174 0.627 0.983", "O -2.590 -1.423 0.614", "O 0.679 1.323 1.905", "H -0.548 -1.244 -1.918", "H 0.832 -2.141 1.001", "H 0.661 0.870 -1.116", "H 0.074 -0.399 2.013", "H -2.796 -2.330 0.341", "H -2.154 2.715 0.039", "H -1.997 3.211 -1.657", "H -3.253 2.002 -1.199", "H -1.062 -1.368 1.542", "H 2.367 0.909 1.476", "H 3.576 -0.069 1.526", "H 2.433 0.018 -0.319", "H -2.376 -0.955 -0.216", "H 0.333 1.717 1.084", "H 0.482 1.965 2.606"]}, "run_times": ["search by a learned potential (OrbMol-v2) plus a model of solvation (28 atoms): 1,087 s on 32 vCPUs (AMD EPYC).", "convergence of saddles, with the descents to their ends, by B3LYP-D4 in C-PCM water, in PySCF, 7 runs (28 atoms): 582 to 926 s each on 8 vCPUs (AMD EPYC).", "relaxation of the lowest candidates by B3LYP-D4 in C-PCM water, in PySCF, 5 runs (28 atoms): 381 to 569 s each on 8 vCPUs (AMD EPYC).", "vibrations by B3LYP-D4 in C-PCM water, in PySCF, 10 runs (19 to 28 atoms): 214 to 1,036 s each on 16 vCPUs (AMD EPYC, Intel Xeon).", "def2-TZVPD single points in PySCF, in four functionals in SMD water, and in ωB97M-V also in C-PCM and a vacuum, 10 runs (28 atoms): 529 to 846 s each on 8 vCPUs (AMD EPYC, Intel Xeon).", "search by a learned potential (OrbMol-v2) plus a model of solvation, 4 runs (2 to 9 atoms): 10 to 208 s each on 4 vCPUs (AMD EPYC).", "relaxation of the lowest candidates by B3LYP-D4 in C-PCM water, in PySCF, 6 runs (2 to 19 atoms): 12 to 205 s each on 4 vCPUs (AMD EPYC, Intel Xeon).", "vibrations by B3LYP-D4 in C-PCM water, in PySCF, 4 runs (2 to 9 atoms): 7 to 67 s each on 4 vCPUs (AMD EPYC).", "search by a learned potential (OrbMol-v2) plus a model of solvation, 2 runs (19 atoms): 223 to 799 s each on 16 vCPUs (AMD EPYC).", "def2-TZVPD single points in PySCF, in four functionals in SMD water, and in ωB97M-V also in C-PCM and a vacuum, 6 runs (2 to 19 atoms): 11 to 358 s each on 4 vCPUs (AMD EPYC, Intel Xeon)."]}